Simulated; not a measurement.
{"formula": "YVSi", "space_group": "P4/nmm", "property": "electric field gradients and quadrupole couplings", "method": {"name": "r²SCAN", "program": "dft", "known_error": "In our tests on 74 crystals, none a known magnet or with a U, 83 quadrupole couplings lay typically 10% from the measured ones, but small ones can be far off, and in four salts with nearly degenerate d orbitals Fe's Mössbauer splittings were mostly 1.6 to 3 times too large."}, "notes": ["The gradients are for atoms at rest. Vzz is the tensor's principal value of largest size. A coupling is the size of eQVzz/h, for the isotope's tabulated quadrupole moment Q (Stone, IAEA, INDC(NDS)-0833, 2021).", "The gradients are those of the magnetic state, whose order, uneven filling of the orbitals or slight distortion can give a site a gradient or an asymmetry that the structure's symmetry forbids. Where it makes a site's atoms differ, the largest is given. An NQR line leaves out the hyperfine field of that order, which would split it.", "The remaining notes are on the crystal's structure and ground state.", "r²SCAN can give a metal moments that are too large, or that the real one lacks, and can choose the wrong order."], "caution": "Some of these results are doubtful; see the notes after them.", "values": {"sites": {"Y": {"Vzz_1e21_V_per_m2": -2.48, "asymmetry": 0.0}, "V": {"Vzz_1e21_V_per_m2": 0.47, "asymmetry": 0.0, "Vzz_axis": "along c", "isotope": "51V", "quadrupole_coupling_size_MHz": 0.596, "highest_NQR_line_MHz": 0.128}, "Si": {"Vzz_1e21_V_per_m2": 0.56, "asymmetry": 0.0}}}, "structure": {"origin_choice": 2, "cell": {"a": 3.856, "c": 7.673}, "sites": [["Y", "2c", 0.25, 0.25, 0.3472], ["V", "2a", 0.75, 0.25, 0], ["Si", "2c", 0.25, 0.25, 0.7834]], "relaxed_in": "r²SCAN", "starting_structure": "a calculated one from the Alexandria database"}, "ground_state": {"method": "r²SCAN", "program": "dft", "energy_above_hull_meV_per_atom": 42, "magnetic_order": "ferromagnetic"}, "notes_on_the_results": {"notes": ["By Löwdin's projections, V's d orbitals hold 3.96 electrons, and dxy + dx²−y² − (dxz + dyz)/2 − dz² is +0.05, with z along the axis of Vzz. These counts move charge from anions to cations, so they compare only between sites with like neighbours, and to about 0.03 electron. A positive imbalance makes Vzz more positive, but uneven p orbitals, which aren't counted, often outweigh it.", "At Y and Si, a coarser mesh of k-points may change the gradient by up to a quarter, or by 0.04 × 10²¹ V/m² where it is small."]}, "run_times": {"this_property": ["r²SCAN single point with electric field gradients, 2 runs (6 atoms, spin-polarised): 25 s (1,620 k-points) and 36 s (3,388 k-points) on 16 vCPUs (Intel Xeon).", "r²SCAN single point (6 atoms, 784 k-points, spin-polarised): 88 s on 4 vCPUs (Intel Xeon).", "Together these used 22 vCPU-minutes."]}}